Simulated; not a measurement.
{"formula": "UCuPO", "space_group": "P4/nmm", "property": "dielectric response", "method": {"name": "PBEsol+U (U = 4 eV on uranium) perturbation theory, at 0 K", "program": "dft", "known_error": "In our tests of PBEsol on magnetic insulators, nearly all with a U, the electronic permittivity was typically 17% above the measured one (17 crystals, whose mean errors ran from 5 to 40%), and the static one typically 15% off, mostly too high, and at worst by about 43% (19, many measured at room temperature)."}, "notes": ["The values leave out spin–orbit coupling.", "The remaining notes are on the crystal's structure and ground state.", "A partly filled 5f shell has several states in r²SCAN, and a calculation can end in one that is up to 0.1 eV per atom above the lowest, with another gap and another ranking of the magnetic orders.", "The ground state's moments on uranium are the spins alone, without the orbital moments that spin–orbit coupling brings. The real moments on uranium, and their order, may be quite different, or they may vanish.", "r²SCAN puts the filled 5f levels of uranium too high and the empty ones too low, so the real gap may be much wider than r²SCAN's.", "With spin–orbit coupling a gap in r²SCAN is usually too narrow, so it needn't be nearer the real one than the gap without.", "r²SCAN can choose the wrong magnetic order, or give one to a crystal that really has none."], "values": {"static_permittivity": null, "electronic_permittivity": null, "ionic_permittivity": null, "refractive_index": null, "principal_refractive_indices": null, "birefringence": null, "reflectance_below_the_gap": null, "electronic_polarisability_Å3_per_formula_unit": null, "static_permittivity_tensor": null, "electronic_permittivity_tensor": null, "born_charges_e": null, "infrared_active_frequencies_cm-1": null, "permittivity_that_each_adds": null, "other_optical_frequencies_cm-1": null, "highest_polar_longitudinal_frequency_cm-1": null}, "structure": {"origin_choice": 2, "cell": {"a": 3.787, "c": 8.282}, "sites": [["U", "2c", 0.25, 0.25, 0.3355], ["Cu", "2a", 0.75, 0.25, 0], ["P", "2c", 0.25, 0.25, 0.8282], ["O", "2b", 0.75, 0.25, 0.5]], "relaxed_in": "r²SCAN", "starting_structure": "a measured one from the Crystallography Open Database"}, "ground_state": {"method": "r²SCAN", "program": "dft", "energy_above_hull_meV_per_atom": 0, "magnetic_order": "antiferromagnetic"}, "notes_on_the_results": {"notes": ["No permittivity is given. In r²SCAN the gap is under 0.3 eV, so the crystal was relaxed again in PBEsol+U, with a U of 4 eV on uranium. These results are for that crystal, and the structure that is given is the one from which it began. The new cell is 1.5% smaller. In PBEsol+U the crystal has no gap, so it screens a steady field completely."]}, "run_times": {"this_property": ["r²SCAN+U single point, 5 runs (8 atoms, spin-polarised): from 20 s (75 k-points, light settings) to 2.2 min (726 k-points) on 4 vCPUs (AMD EPYC), summing to 4.1 min.", "r²SCAN+U search for the lowest filling of the orbitals, 2 runs (8 atoms, 18 k-points, spin-polarised, light settings): 14 to 26 s each on 4 vCPUs (AMD EPYC).", "r²SCAN+U relaxation (8 atoms, 294 k-points, spin-polarised, 7 steps): 84 s on 16 vCPUs (AMD EPYC).", "PBEsol+U single point, 5 runs (8 atoms, spin-polarised): from 14 s (75 k-points, light settings) to 1.9 min (726 k-points) on 4 vCPUs (AMD EPYC), summing to 3.2 min.", "PBEsol+U search for the lowest filling of the orbitals, 2 runs (8 atoms, spin-polarised, light settings): 10 s (32 k-points) and 46 s (18 k-points) on 4 vCPUs (AMD EPYC).", "PBEsol+U relaxation (8 atoms, 294 k-points, spin-polarised, 6 steps): 2.9 min on 4 vCPUs (AMD EPYC).", "PBEsol+U single point with band energies, 2 runs (8 atoms, 726 k-points, spin-polarised): 36 s (bands at 175 k-points) and 54 s (bands at 569 k-points) on 16 vCPUs (AMD EPYC).", "PBEsol+U single point with band energies, 2 runs (8 atoms, 726 k-points, spin-polarised): 98 s (bands at 36 k-points) and 1.8 min (bands at 6 k-points) on 4 vCPUs (AMD EPYC).", "Together these used 1.8 vCPU-hours."]}}